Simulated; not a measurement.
{"series": "on Si(100)-(2×1), with one H on each dimer atom: HfL₄ swaps L for the hydrogen of Si–H", "what_changes": "the ligand L", "about": "These values are gathered from the members' own records, and the series may have further members that aren't given here. A pair of members is compared in the methods that have both. The methods disagree on it if two put it in opposite orders, each by more than any stated margin, and it's otherwise too close to tell if one is within that margin. Signs are counted likewise. A percentage is null where the mean size is within the margin. Agreement between methods doesn't show that they're right.", "quantities": [{"quantity": "the barrier from the lowest earlier minimum on the surface to the saddle, in eV", "methods_and_checks": ["Plane-wave PAW DFT on slabs in the DFT code, with no zero-point terms. A learned potential proposed the structures, r²SCAN+rVV10 converged them, and any other method is a single point on those. This sort of step hasn't been checked against measurements. Where 17 of our saddles' energies from the gas were set against experiments, mostly for small molecules on silicon and metals, r²SCAN+rVV10 was off by 0.38 eV on average (70% of their mean size), and too low in 16. On the same structures the error was 0.30 eV (55%) in rev-vdW-DF2, 0.28 eV (51%) in RPBE. RPBE has no dispersion term, so can put a state that dispersion binds, as it does a large adsorbed molecule, far too high. The methods' agreement is therefore also counted without it."], "members": [{"member": "Cl", "r²SCAN+rVV10": 1.15, "HSE06-D3(BJ)": 1.11, "rev-vdW-DF2": 1.1, "RPBE": 1.17, "ωB97M-V": 1.23}, {"member": "NEtMe", "note": "Its own record lists a doubt.", "r²SCAN+rVV10": 0.96, "HSE06-D3(BJ)": 0.95, "rev-vdW-DF2": 0.92, "RPBE": 1.49, "ωB97M-V": 1.04}], "agreement": {"margin": 0.03, "all methods but RPBE": {"on_each_member's_sign": {"agree": 2, "disagree": 0}, "on_each_pair's_order": {"agree": 1, "disagree": 0}}, "all methods": {"on_each_member's_sign": {"agree": 2, "disagree": 0}, "on_each_pair's_order": {"agree": 0, "disagree": 1}}, "HSE06-D3(BJ) against r²SCAN+rVV10": {"on_each_member's_sign": {"agree": 2, "disagree": 0}, "on_each_pair's_order": {"agree": 1, "disagree": 0}, "mean_difference": -0.025, "mean_absolute_difference_as_percent_of_the_mean_size": 2.4, "mean_absolute_difference_in_changes_between_members_as_percent_of_their_mean_size": 15.8}, "rev-vdW-DF2 against r²SCAN+rVV10": {"on_each_member's_sign": {"agree": 2, "disagree": 0}, "on_each_pair's_order": {"agree": 1, "disagree": 0}, "mean_difference": -0.045, "mean_absolute_difference_as_percent_of_the_mean_size": 4.3, "mean_absolute_difference_in_changes_between_members_as_percent_of_their_mean_size": 5.3}, "ωB97M-V against r²SCAN+rVV10": {"on_each_member's_sign": {"agree": 2, "disagree": 0}, "on_each_pair's_order": {"agree": 1, "disagree": 0}, "mean_difference": 0.08, "mean_absolute_difference_as_percent_of_the_mean_size": 7.6, "mean_absolute_difference_in_changes_between_members_as_percent_of_their_mean_size": 0.0}, "RPBE against r²SCAN+rVV10": {"on_each_member's_sign": {"agree": 2, "disagree": 0}, "on_each_pair's_order": {"agree": 0, "disagree": 1}, "mean_difference": 0.275, "mean_absolute_difference_as_percent_of_the_mean_size": 26.1, "mean_absolute_difference_in_changes_between_members_as_percent_of_their_mean_size": 268.4}}}, {"quantity": "the largest rise on the whole way from the reactants to the products, any desorption included, in eV", "methods_and_checks": ["Plane-wave PAW DFT on slabs in the DFT code, with no zero-point terms. A learned potential proposed the structures, r²SCAN+rVV10 converged them, and any other method is a single point on those. This sort of step hasn't been checked against measurements. Where 17 of our saddles' energies from the gas were set against experiments, mostly for small molecules on silicon and metals, r²SCAN+rVV10 was off by 0.38 eV on average (70% of their mean size), and too low in 16. On the same structures the error was 0.30 eV (55%) in rev-vdW-DF2, 0.28 eV (51%) in RPBE. RPBE has no dispersion term, so can put a state that dispersion binds, as it does a large adsorbed molecule, far too high. The methods' agreement is therefore also counted without it."], "members": [{"member": "Cl", "r²SCAN+rVV10": 1.65, "HSE06-D3(BJ)": 1.75, "rev-vdW-DF2": 1.52, "RPBE": 1.58, "ωB97M-V": 1.63}, {"member": "NEtMe", "note": "Its own record lists a doubt.", "r²SCAN+rVV10": 1.27, "HSE06-D3(BJ)": 1.34, "rev-vdW-DF2": 1.2, "RPBE": 2.15, "ωB97M-V": 1.32}], "agreement": {"margin": 0.03, "all methods but RPBE": {"on_each_member's_sign": {"agree": 2, "disagree": 0}, "on_each_pair's_order": {"agree": 1, "disagree": 0}}, "all methods": {"on_each_member's_sign": {"agree": 2, "disagree": 0}, "on_each_pair's_order": {"agree": 0, "disagree": 1}}, "HSE06-D3(BJ) against r²SCAN+rVV10": {"on_each_member's_sign": {"agree": 2, "disagree": 0}, "on_each_pair's_order": {"agree": 1, "disagree": 0}, "mean_difference": 0.085, "mean_absolute_difference_as_percent_of_the_mean_size": 5.8, "mean_absolute_difference_in_changes_between_members_as_percent_of_their_mean_size": 7.9}, "rev-vdW-DF2 against r²SCAN+rVV10": {"on_each_member's_sign": {"agree": 2, "disagree": 0}, "on_each_pair's_order": {"agree": 1, "disagree": 0}, "mean_difference": -0.1, "mean_absolute_difference_as_percent_of_the_mean_size": 6.8, "mean_absolute_difference_in_changes_between_members_as_percent_of_their_mean_size": 15.8}, "ωB97M-V against r²SCAN+rVV10": {"on_each_member's_sign": {"agree": 2, "disagree": 0}, "on_each_pair's_order": {"agree": 1, "disagree": 0}, "mean_difference": 0.015, "mean_absolute_difference_as_percent_of_the_mean_size": 2.4, "mean_absolute_difference_in_changes_between_members_as_percent_of_their_mean_size": 18.4}, "RPBE against r²SCAN+rVV10": {"on_each_member's_sign": {"agree": 2, "disagree": 0}, "on_each_pair's_order": {"agree": 0, "disagree": 1}, "mean_difference": 0.405, "mean_absolute_difference_as_percent_of_the_mean_size": 32.5, "mean_absolute_difference_in_changes_between_members_as_percent_of_their_mean_size": 250.0}}}, {"quantity": "the saddle's energy from the gas, in eV", "methods_and_checks": ["Plane-wave PAW DFT on slabs in the DFT code, with no zero-point terms. A learned potential proposed the structures, r²SCAN+rVV10 converged them, and any other method is a single point on those. This sort of step hasn't been checked against measurements. Where 17 of our saddles' energies from the gas were set against experiments, mostly for small molecules on silicon and metals, r²SCAN+rVV10 was off by 0.38 eV on average (70% of their mean size), and too low in 16. On the same structures the error was 0.30 eV (55%) in rev-vdW-DF2, 0.28 eV (51%) in RPBE. RPBE has no dispersion term, so can put a state that dispersion binds, as it does a large adsorbed molecule, far too high. The methods' agreement is therefore also counted without it."], "members": [{"member": "Cl", "r²SCAN+rVV10": 0.71, "HSE06-D3(BJ)": 0.46, "rev-vdW-DF2": 0.69, "RPBE": 1.58, "ωB97M-V": 0.68}, {"member": "NEtMe", "note": "Its own record lists a doubt.", "r²SCAN+rVV10": 0.13, "HSE06-D3(BJ)": -0.06, "rev-vdW-DF2": 0.11, "RPBE": 2.15, "ωB97M-V": 0.03}], "agreement": {"margin": 0.03, "all methods but RPBE": {"on_each_member's_sign": {"agree": 1, "disagree": 1}, "on_each_pair's_order": {"agree": 1, "disagree": 0}}, "all methods": {"on_each_member's_sign": {"agree": 1, "disagree": 1}, "on_each_pair's_order": {"agree": 0, "disagree": 1}}, "HSE06-D3(BJ) against r²SCAN+rVV10": {"on_each_member's_sign": {"agree": 1, "disagree": 1}, "on_each_pair's_order": {"agree": 1, "disagree": 0}, "mean_difference": -0.22, "mean_absolute_difference_as_percent_of_the_mean_size": 52.4, "mean_absolute_difference_in_changes_between_members_as_percent_of_their_mean_size": 10.3}, "rev-vdW-DF2 against r²SCAN+rVV10": {"on_each_member's_sign": {"agree": 2, "disagree": 0}, "on_each_pair's_order": {"agree": 1, "disagree": 0}, "mean_difference": -0.02, "mean_absolute_difference_as_percent_of_the_mean_size": 4.8, "mean_absolute_difference_in_changes_between_members_as_percent_of_their_mean_size": 0.0}, "ωB97M-V against r²SCAN+rVV10": {"on_each_member's_sign": {"agree": 1, "disagree": 0, "too_close_to_tell": 1}, "on_each_pair's_order": {"agree": 1, "disagree": 0}, "mean_difference": -0.065, "mean_absolute_difference_as_percent_of_the_mean_size": 15.5, "mean_absolute_difference_in_changes_between_members_as_percent_of_their_mean_size": 12.1}, "RPBE against r²SCAN+rVV10": {"on_each_member's_sign": {"agree": 2, "disagree": 0}, "on_each_pair's_order": {"agree": 0, "disagree": 1}, "mean_difference": 1.45, "mean_absolute_difference_as_percent_of_the_mean_size": 344.0, "mean_absolute_difference_in_changes_between_members_as_percent_of_their_mean_size": 198.3}}}, {"quantity": "the adsorption energy, in eV", "methods_and_checks": ["Plane-wave PAW DFT on slabs in the DFT code, with no zero-point terms. A learned potential proposed the structures, r²SCAN+rVV10 converged them, and any other method is a single point on those. This sort of step hasn't been checked against measurements. Where 17 of our saddles' energies from the gas were set against experiments, mostly for small molecules on silicon and metals, r²SCAN+rVV10 was off by 0.38 eV on average (70% of their mean size), and too low in 16. On the same structures the error was 0.30 eV (55%) in rev-vdW-DF2, 0.28 eV (51%) in RPBE. RPBE has no dispersion term, so can put a state that dispersion binds, as it does a large adsorbed molecule, far too high. The methods' agreement is therefore also counted without it."], "members": [{"member": "Cl", "r²SCAN+rVV10": -0.45, "HSE06-D3(BJ)": -0.65, "rev-vdW-DF2": -0.41, "RPBE": 0.41, "ωB97M-V": -0.55}, {"member": "NEtMe", "note": "Its own record lists a doubt.", "r²SCAN+rVV10": -0.83, "HSE06-D3(BJ)": -1.01, "rev-vdW-DF2": -0.81, "RPBE": 0.66, "ωB97M-V": -1.01}], "agreement": {"margin": 0.03, "all methods but RPBE": {"on_each_member's_sign": {"agree": 2, "disagree": 0}, "on_each_pair's_order": {"agree": 1, "disagree": 0}}, "all methods": {"on_each_member's_sign": {"agree": 0, "disagree": 2}, "on_each_pair's_order": {"agree": 0, "disagree": 1}}, "HSE06-D3(BJ) against r²SCAN+rVV10": {"on_each_member's_sign": {"agree": 2, "disagree": 0}, "on_each_pair's_order": {"agree": 1, "disagree": 0}, "mean_difference": -0.19, "mean_absolute_difference_as_percent_of_the_mean_size": 29.7, "mean_absolute_difference_in_changes_between_members_as_percent_of_their_mean_size": 5.3}, "rev-vdW-DF2 against r²SCAN+rVV10": {"on_each_member's_sign": {"agree": 2, "disagree": 0}, "on_each_pair's_order": {"agree": 1, "disagree": 0}, "mean_difference": 0.03, "mean_absolute_difference_as_percent_of_the_mean_size": 4.7, "mean_absolute_difference_in_changes_between_members_as_percent_of_their_mean_size": 5.3}, "ωB97M-V against r²SCAN+rVV10": {"on_each_member's_sign": {"agree": 2, "disagree": 0}, "on_each_pair's_order": {"agree": 1, "disagree": 0}, "mean_difference": -0.14, "mean_absolute_difference_as_percent_of_the_mean_size": 21.9, "mean_absolute_difference_in_changes_between_members_as_percent_of_their_mean_size": 21.1}, "RPBE against r²SCAN+rVV10": {"on_each_member's_sign": {"agree": 0, "disagree": 2}, "on_each_pair's_order": {"agree": 0, "disagree": 1}, "mean_difference": 1.18, "mean_absolute_difference_as_percent_of_the_mean_size": 183.6, "mean_absolute_difference_in_changes_between_members_as_percent_of_their_mean_size": 165.8}}}, {"quantity": "the reaction energy, in eV", "methods_and_checks": ["Plane-wave PAW DFT on slabs in the DFT code, with no zero-point terms. A learned potential proposed the structures, r²SCAN+rVV10 converged them, and any other method is a single point on those. This sort of step hasn't been checked against measurements. Where 17 of our saddles' energies from the gas were set against experiments, mostly for small molecules on silicon and metals, r²SCAN+rVV10 was off by 0.38 eV on average (70% of their mean size), and too low in 16. On the same structures the error was 0.30 eV (55%) in rev-vdW-DF2, 0.28 eV (51%) in RPBE. RPBE has no dispersion term, so can put a state that dispersion binds, as it does a large adsorbed molecule, far too high. The methods' agreement is therefore also counted without it."], "members": [{"member": "Cl", "r²SCAN+rVV10": 1.2, "HSE06-D3(BJ)": 1.09, "rev-vdW-DF2": 1.11, "RPBE": 1.18, "ωB97M-V": 1.08}, {"member": "NEtMe", "note": "Its own record lists a doubt.", "r²SCAN+rVV10": 0.43, "HSE06-D3(BJ)": 0.33, "rev-vdW-DF2": 0.4, "RPBE": 0.68, "ωB97M-V": 0.31}], "agreement": {"margin": 0.03, "all methods but RPBE": {"on_each_member's_sign": {"agree": 2, "disagree": 0}, "on_each_pair's_order": {"agree": 1, "disagree": 0}}, "all methods": {"on_each_member's_sign": {"agree": 2, "disagree": 0}, "on_each_pair's_order": {"agree": 1, "disagree": 0}}, "HSE06-D3(BJ) against r²SCAN+rVV10": {"on_each_member's_sign": {"agree": 2, "disagree": 0}, "on_each_pair's_order": {"agree": 1, "disagree": 0}, "mean_difference": -0.105, "mean_absolute_difference_as_percent_of_the_mean_size": 12.9, "mean_absolute_difference_in_changes_between_members_as_percent_of_their_mean_size": 1.3}, "rev-vdW-DF2 against r²SCAN+rVV10": {"on_each_member's_sign": {"agree": 2, "disagree": 0}, "on_each_pair's_order": {"agree": 1, "disagree": 0}, "mean_difference": -0.06, "mean_absolute_difference_as_percent_of_the_mean_size": 7.4, "mean_absolute_difference_in_changes_between_members_as_percent_of_their_mean_size": 7.8}, "ωB97M-V against r²SCAN+rVV10": {"on_each_member's_sign": {"agree": 2, "disagree": 0}, "on_each_pair's_order": {"agree": 1, "disagree": 0}, "mean_difference": -0.12, "mean_absolute_difference_as_percent_of_the_mean_size": 14.7, "mean_absolute_difference_in_changes_between_members_as_percent_of_their_mean_size": 0.0}, "RPBE against r²SCAN+rVV10": {"on_each_member's_sign": {"agree": 2, "disagree": 0}, "on_each_pair's_order": {"agree": 1, "disagree": 0}, "mean_difference": 0.115, "mean_absolute_difference_as_percent_of_the_mean_size": 16.6, "mean_absolute_difference_in_changes_between_members_as_percent_of_their_mean_size": 35.1}}}]}